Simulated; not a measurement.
{"formula": "PdAu14Sb", "space_group": "Amm2", "property": "Mössbauer parameters", "of": {"nucleus": "121Sb"}, "method": {"name": "r²SCAN", "program": "dft", "known_error": "In our tests its isomer shifts missed 16 measured ones by 0.5 mm/s on average, and its quadrupole couplings missed 83 measured ones of various elements, three of them Sb's, by 10% in the median."}, "notes": ["The parameters are for atoms at rest. Velocities are for the γ ray of 37.13 keV. The coupling is eQVzz, for the ground level's tabulated quadrupole moment Q of −543 mb (Stone, IAEA, INDC(NDS)-0833, 2021).", "The isomer shift is against InSb, from the density at the nucleus by a straight line that is fitted to the measured shifts of 16 sites. In our tests that line put InSb itself at +0.47 mm/s, and not at zero. How well it ranks similar crystals hasn't been tested.", "Spin–orbit coupling is left out, which can move the gradients at and beside Au and Sb. In our tests it moved some heavy elements' by next to nothing, and Bi's in Bi₂Se₃ by over half."], "caution": "Some of these results are doubtful; see the notes after them.", "structure": {"cell": {"a": 9.7, "b": 5.732, "c": 10.216}, "sites": [["Pd", "2a", 0, 0, 0], ["Au", "2b", 0.5, 0, 0.1667], ["Au", "2b", 0.5, 0, 0.6684], ["Au", "4c", 0.2463, 0, 0.8337], ["Au", "4c", 0.2547, 0, 0.331], ["Au", "4d", 0, 0.2482, 0.2494], ["Au", "4e", 0.5, 0.2489, 0.917], ["Au", "8f", 0.2522, 0.2481, 0.0827], ["Sb", "2a", 0, 0, 0.4997]], "relaxed_in": "r²SCAN", "starting_structure": "a calculated one from the Alexandria database"}, "values": {"sites": {"Sb": {"isomer_shift_mm_per_s": -2.14, "quadrupole_coupling_mm_per_s": 4.24, "Vzz_1e21_V_per_m2": -9.67, "asymmetry": 0.45, "Vzz_axis": "along b (towards a neighbouring Pd)"}}}, "ground_state": {"method": "r²SCAN", "program": "dft", "energy_above_hull_meV_per_atom": 52, "magnetic_order": "none"}, "notes_on_the_results": {"notes": ["At Sb, a coarser mesh of k-points changes the quadrupole coupling by 0.29 mm/s.", "By Löwdin's projections, Sb's valence shell holds 1.81 s and 3.44 p electrons, of which the p orbital along the axis of Vzz holds 1.15 electrons, and the two across it 1.14 each on average. These counts move charge from anions to cations, so they compare only between sites with like neighbours, and to about 0.03 electron. In our tests an imbalance of under 0.2 electron followed the gradient poorly. In a few test crystals an s electron was worth about −19 mm/s of shift, and a p electron +1."]}, "run_times": {"this_property": ["r²SCAN single point with electric field gradients, 2 runs (16 atoms): 25 s (320 k-points) and 68 s (847 k-points) on 16 vCPUs (Intel Xeon).", "r²SCAN single point (16 atoms, 768 k-points): 1.8 min on 16 vCPUs (Intel Xeon).", "Together these used 54 vCPU-minutes."]}}